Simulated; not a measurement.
{"material": "VPd₃ on 4H-SiC(000-1)", "family": "contacts to silicon carbide", "design": {"semiconductor": "4H-SiC", "face": "(000-1)", "contact": "VPd3"}, "name": "VPd₃ on 4H-SiC(000-1)", "semiconductor": "4H-SiC", "semiconductor_face": "(000-1)", "contact": "VPd3", "contact_structure": "relaxed from COD 2311010", "contact_space_group": "I4/mmm", "spin": "none, so any magnetic order is left out", "terminating_element": null, "segregated_element": null, "method": "Periodic cells of alternating semiconductor and contact, each with two interfaces and its own orientation of the contact, which takes the strain. The learned potential PET-MAD chose each cell's endings and arrangement. Our DFT code then relaxed all but the semiconductor's middle in r²SCAN (PAW, 480 eV). A barrier joins r²SCAN's Fermi level to the bulk's HSE06 band edges through the electrostatic potential in that middle, with spin–orbit coupling in the valence edge. It is the named face's, and the interface energy is the mean of that face's and the opposite one's. The interface energy is against the bulk semiconductor and the strained contact, whose strain energy is the learned potential's, at the chemical potentials given, which are in the middle of any range that is left free, and against the pure element for any added atoms. That with no reservoir has each cell at the potentials that favour it least, of those that the two crystals allow. A relaxation has settled once its forces are under 0.12 eV/Å and the next step promises under 0.03 eV, or once they are under 0.35 eV/Å and two steps have gained under 0.03 eV.", "check_against_measurements": {"summary": "This method failed its comparison with measurements on such contacts. Against 8 published barriers of cleanly laid or reacted contacts on bare 6H-SiC, it was 0.39 eV off (root mean square), and 0.18 eV too high on average. Seven more, on oxygen-covered 3C-SiC, were 0.71 eV too low. Over all 15, the difference between two contacts was 0.51 eV off, which is worse than the 0.41 eV of predicting none, and had the right sign in only 12 of 23 pairs that differ by 0.2 eV or more. Most compounds, and interface energies, are unchecked. The calculated gaps are 0.11 to 0.14 eV under the measured ones in Hara's thesis (Kyoto University). So these values are this method's, and aren't known to be a real contact's.", "properties": {}}, "notes": ["on this polar face the barrier is rough, as the potential's slope in the semiconductor's middle is followed in a straight line to the face", "every interface is clean and at 0 K; the search lets the outer 3 to 4 Å of each crystal mix, which for a reactive metal can take up most or all of the contact, as that may be only 11 Å thick", "the search is short and can miss the lowest arrangement, and the barriers have no image lowering or band bending", "the k-mesh is shifted to leave out the zone's centre, so states at a band's very edge aren't sampled; a negative barrier means that the Fermi level lies in the band, and its size is rough", "VASP supplied the band edges' small steps from the k-mesh to the true extrema, and the spin–orbit shift", "the search could add or remove outer atoms, so the element that meets the contact needn't be the one that usually ends this face"], "caution": "Some of these results are doubtful; see the notes after them.", "electron_barrier_eV": 1.05, "hole_barrier_eV": 2.09, "hse06_band_gap_eV": 3.14, "interface_energy_J_per_m2": 0.91, "interface_energy_with_no_reservoir_J_per_m2": 1.43, "values_are": "means over the cells", "cells_without_a_result": 0, "barrier_standard_error_eV": 0.16, "barrier_standard_error_is": "from the 0.27 eV by which such a contact's cells usually scatter", "chemical_potentials_against_the_elements_eV": {"Si": -0.36, "C": -0.36, "V": -0.49, "Pd": -0.16}, "cells": [{"contact_face": "(112)", "contact_strains_percent": [-1.9, -2.5], "area_angstrom2": 49.2, "formula": "C48Pd34Si55V10", "electron_barrier_eV": 1.24, "hole_barrier_eV": 1.89, "interface_energy_J_per_m2": 0.91, "rough_electron_barrier_at_the_opposite_face_eV": 1.75, "k_mesh": [6, 4, 1], "largest_force_eV_per_angstrom": 0.112, "relaxation_settled": true, "thickest_mixed_layer_angstrom": 2.3, "contact_atoms": 44, "contact_atoms_over_3.6_angstrom_from_the_semiconductors": 23, "structure_from_the_learned_potential": {"lattice_angstrom": [[4.614, 2.664, 0.0], [-4.614, 7.991, 0.0], [-0.487, 1.634, 35.23]], "species": ["V", "V", "Pd", "Pd", "Pd", "Pd", "Pd", "Pd", "V", "Pd", "V", "Pd", "Pd", "Pd", "Pd", "Pd", "Si", "Si", "Si", "Si", "Si", "Si", "C", "C", "C", "C", "C", "C", "Si", "Si", "Si", "Si", "Si", "Si", "C", "C", "C", "C", "C", "C", "Si", "Si", "Si", "Si", "Si", "Si", "C", "C", "C", "C", "C", "C", "Si", "Si", "Si", "Si", "Si", "Si", "C", "C", "C", "C", "C", "C", "Si", "Si", "Si", "Si", "Si", "Si", "C", "C", "C", "C", "C", "C", "Si", "Si", "Si", "Si", "Si", "Si", "C", "C", "C", "C", "C", "C", "Si", "Si", "Si", "Si", "Si", "Si", "C", "C", "C", "C", "C", "C", "Si", "Si", "Si", "Si", "Si", "Si", "C", "C", "C", "C", "C", "C", "Si", "Si", "Si", "Si", "Si", "Si", "Pd", "Pd", "Pd", "Pd", "Pd", "Pd", "Pd", "Pd", "Pd", "Si", "Pd", "V", "V", "V", "V", "Pd", "Pd", "Pd", "Pd", "Pd", "Pd", "V", "V", "Pd", "Pd", "Pd", "Pd", "Pd", "Pd"], "cartesian_positions_angstrom": [[-0.23, 3.627, -14.993], [-2.503, 7.641, -14.938], [-0.227, 9.0, -14.977], [-0.244, 6.296, -14.974], [2.07, 4.98, -14.951], [-0.216, 1.018, -14.967], [2.077, 2.32, -14.952], [-2.518, 4.993, -14.924], [0.477, 7.699, -12.89], [-4.16, 7.664, -12.703], [2.861, 3.68, -12.703], [-1.759, 8.984, -12.661], [-1.794, 3.651, -12.652], [0.543, 5.064, -12.666], [0.545, 2.365, -12.648], [-1.819, 6.356, -12.464], [1.496, 2.649, -10.436], [-4.582, 7.967, -10.42], [-3.073, 5.311, -10.439], [-1.527, 2.73, -10.428], [-1.54, 8.001, -10.419], [0.03, 5.325, -10.372], [3.073, 3.564, -9.891], [-1.529, 6.211, -9.766], [0.004, 8.867, -9.759], [-3.075, 8.878, -9.749], [0.004, 3.558, -9.724], [1.55, 6.223, -9.719], [3.07, 3.559, -7.92], [0.004, 8.875, -7.874], [-3.077, 8.878, -7.87], [-1.537, 6.218, -7.867], [-0.002, 3.556, -7.853], [1.542, 6.224, -7.848], [3.076, 1.788, -7.273], [-0.01, 1.771, -7.264], [1.546, 4.438, -7.254], [-3.076, 7.104, -7.249], [-0.003, 7.106, -7.24], [-1.535, 4.448, -7.235], [-1.536, 9.775, -5.364], [-0.004, 1.774, -5.36], [-0.002, 7.106, -5.348], [-3.075, 7.104, -5.353], [1.544, 4.439, -5.354], [-1.537, 4.444, -5.346], [-0.002, 8.883, -4.723], [1.54, 0.892, -4.728], [1.538, 6.215, -4.72], [-1.538, 6.218, -4.716], [3.078, 3.552, -4.72], [0.003, 3.551, -4.724], [0.0, 8.879, -2.832], [1.538, 0.888, -2.832], [1.538, 6.215, -2.832], [-1.538, 6.215, -2.832], [3.076, 3.552, -2.832], [0.0, 3.552, -2.832], [-3.076, 5.327, -2.209], [-1.538, 7.991, -2.209], [-1.538, 2.664, -2.209], [0.0, 5.327, -2.209], [0.0, 0.0, -2.209], [1.538, 2.664, -2.209], [-3.076, 5.327, -0.315], [-1.538, 7.991, -0.315], [-1.538, 2.664, -0.315], [0.0, 5.327, -0.315], [0.0, 0.0, -0.315], [1.538, 2.664, -0.315], [0.0, 8.879, 0.315], [1.538, 0.888, 0.315], [1.538, 6.215, 0.315], [-1.538, 6.215, 0.315], [3.076, 3.552, 0.315], [0.0, 3.552, 0.315], [0.0, 8.879, 2.203], [1.538, 0.888, 2.203], [1.538, 6.215, 2.203], [-1.538, 6.215, 2.203], [3.076, 3.552, 2.203], [0.0, 3.552, 2.203], [-1.538, 9.767, 2.826], [0.0, 1.776, 2.826], [0.0, 7.103, 2.826], [-3.076, 7.103, 2.826], [1.538, 4.44, 2.826], [-1.538, 4.44, 2.826], [-1.531, 9.769, 4.718], [0.001, 1.777, 4.715], [-0.003, 7.106, 4.72], [-3.076, 7.101, 4.716], [1.54, 4.436, 4.719], [-1.539, 4.44, 4.72], [0.003, 8.881, 5.371], [1.542, 0.888, 5.332], [1.531, 6.212, 5.346], [-1.54, 6.217, 5.363], [3.082, 3.552, 5.366], [0.001, 3.551, 5.356], [-3.067, 8.88, 7.202], [1.521, 6.205, 7.227], [-0.005, 3.547, 7.243], [-1.546, 6.212, 7.254], [3.086, 3.55, 7.261], [0.006, 8.88, 7.268], [1.543, 2.656, 7.851], [3.064, 5.327, 7.858], [1.532, 7.973, 7.871], [-1.541, 7.997, 7.87], [-4.59, 8.001, 7.877], [-0.014, 5.319, 7.882], [-1.708, 2.96, 9.712], [1.551, 2.414, 9.722], [1.71, 7.667, 9.727], [-4.258, 8.18, 9.739], [-1.748, 8.147, 9.748], [-0.205, 5.194, 9.772], [1.506, 4.283, 11.111], [3.377, 2.016, 11.168], [-0.179, 7.11, 11.173], [-0.283, 2.009, 11.241], [-2.984, 6.703, 11.254], [-1.454, 3.872, 13.274], [-3.968, 7.982, 13.427], [0.716, 5.472, 13.404], [1.019, 2.724, 13.484], [-1.491, 6.534, 13.466], [-1.458, 8.942, 13.626], [3.113, 3.966, 13.59], [0.894, 8.006, 13.612], [0.102, 3.933, 15.63], [-2.288, 7.917, 15.843], [0.131, 9.246, 15.8], [2.376, 5.245, 15.676], [-2.188, 5.271, 15.666], [0.094, 1.319, 15.742], [0.039, 6.625, 15.757], [2.396, 2.593, 15.785], [3.106, 3.993, 17.97], [0.823, 7.968, 18.009], [-1.5, 6.607, 17.987], [0.824, 2.631, 18.006], [0.827, 5.294, 18.002], [-1.478, 9.283, 18.035], [-1.498, 3.952, 17.985], [-3.804, 7.967, 18.048]]}, "structure_relaxed_in_r2scan": {"lattice_angstrom": [[4.614, 2.664, 0.0], [-4.614, 7.991, 0.0], [-0.507, 1.657, 35.211]], "species": ["V", "V", "Pd", "Pd", "Pd", "Pd", "Pd", "Pd", "V", "Pd", "V", "Pd", "Pd", "Pd", "Pd", "Pd", "Si", "Si", "Si", "Si", "Si", "Si", "C", "C", "C", "C", "C", "C", "Si", "Si", "Si", "Si", "Si", "Si", "C", "C", "C", "C", "C", "C", "Si", "Si", "Si", "Si", "Si", "Si", "C", "C", "C", "C", "C", "C", "Si", "Si", "Si", "Si", "Si", "Si", "C", "C", "C", "C", "C", "C", "Si", "Si", "Si", "Si", "Si", "Si", "C", "C", "C", "C", "C", "C", "Si", "Si", "Si", "Si", "Si", "Si", "C", "C", "C", "C", "C", "C", "Si", "Si", "Si", "Si", "Si", "Si", "C", "C", "C", "C", "C", "C", "Si", "Si", "Si", "Si", "Si", "Si", "C", "C", "C", "C", "C", "C", "Si", "Si", "Si", "Si", "Si", "Si", "Pd", "Pd", "Pd", "Pd", "Pd", "Pd", "Pd", "Pd", "Pd", "Si", "Pd", "V", "V", "V", "V", "Pd", "Pd", "Pd", "Pd", "Pd", "Pd", "V", "V", "Pd", "Pd", "Pd", "Pd", "Pd", "Pd"], "cartesian_positions_angstrom": [[-0.203, 3.635, -14.914], [-2.474, 7.64, -14.898], [-0.213, 9.0, -14.971], [-0.21, 6.307, -14.975], [2.108, 4.99, -14.926], [-0.198, 1.019, -14.97], [2.11, 2.333, -14.946], [-2.497, 5.002, -14.912], [0.534, 7.713, -12.865], [-4.098, 7.689, -12.736], [2.894, 3.672, -12.661], [-1.704, 8.998, -12.65], [-1.755, 3.666, -12.633], [0.584, 5.076, -12.661], [0.593, 2.38, -12.68], [-1.761, 6.381, -12.56], [1.475, 2.645, -10.438], [-4.601, 7.957, -10.442], [-3.083, 5.3, -10.442], [-1.552, 2.734, -10.423], [-1.564, 8.005, -10.429], [0.022, 5.315, -10.384], [3.056, 3.561, -9.889], [-1.538, 6.211, -9.779], [-0.01, 8.861, -9.757], [-3.097, 8.874, -9.746], [-0.012, 3.555, -9.714], [1.528, 6.222, -9.702], [3.062, 3.556, -7.922], [-0.005, 8.868, -7.878], [-3.087, 8.875, -7.876], [-1.545, 6.213, -7.876], [-0.011, 3.552, -7.854], [1.53, 6.222, -7.844], [3.068, 1.784, -7.268], [-0.017, 1.768, -7.256], [1.538, 4.434, -7.247], [-3.082, 7.099, -7.247], [-0.014, 7.102, -7.23], [-1.545, 4.445, -7.227], [-1.542, 9.773, -5.365], [-0.011, 1.77, -5.359], [-0.008, 7.103, -5.347], [-3.08, 7.101, -5.355], [1.539, 4.435, -5.354], [-1.541, 4.443, -5.345], [-0.006, 8.881, -4.72], [1.534, 0.889, -4.726], [1.534, 6.214, -4.717], [-1.543, 6.217, -4.712], [3.072, 3.55, -4.716], [-0.002, 3.548, -4.72], [0.0, 8.879, -2.832], [1.538, 0.888, -2.832], [1.538, 6.215, -2.832], [-1.538, 6.215, -2.832], [3.076, 3.552, -2.832], [0.0, 3.552, -2.832], [-3.076, 5.327, -2.209], [-1.538, 7.991, -2.209], [-1.538, 2.664, -2.209], [0.0, 5.327, -2.209], [0.0, 0.0, -2.209], [1.538, 2.664, -2.209], [-3.076, 5.327, -0.315], [-1.538, 7.991, -0.315], [-1.538, 2.664, -0.315], [0.0, 5.327, -0.315], [0.0, 0.0, -0.315], [1.538, 2.664, -0.315], [0.0, 8.879, 0.315], [1.538, 0.888, 0.315], [1.538, 6.215, 0.315], [-1.538, 6.215, 0.315], [3.076, 3.552, 0.315], [0.0, 3.552, 0.315], [0.0, 8.879, 2.203], [1.538, 0.888, 2.203], [1.538, 6.215, 2.203], [-1.538, 6.215, 2.203], [3.076, 3.552, 2.203], [0.0, 3.552, 2.203], [-1.538, 9.767, 2.826], [0.0, 1.776, 2.826], [0.0, 7.103, 2.826], [-3.076, 7.103, 2.826], [1.538, 4.44, 2.826], [-1.538, 4.44, 2.826], [-1.532, 9.769, 4.722], [-0.002, 1.775, 4.717], [-0.006, 7.107, 4.722], [-3.078, 7.099, 4.719], [1.54, 4.434, 4.72], [-1.538, 4.44, 4.721], [0.0, 8.881, 5.373], [1.54, 0.887, 5.329], [1.532, 6.213, 5.338], [-1.541, 6.216, 5.36], [3.08, 3.552, 5.366], [0.001, 3.549, 5.354], [-3.071, 8.88, 7.197], [1.523, 6.206, 7.215], [-0.002, 3.547, 7.242], [-1.546, 6.214, 7.254], [3.083, 3.554, 7.268], [0.0, 8.883, 7.279], [1.542, 2.654, 7.85], [3.063, 5.334, 7.858], [1.532, 7.973, 7.868], [-1.548, 7.997, 7.869], [-4.593, 8.007, 7.883], [-0.012, 5.319, 7.875], [-1.751, 2.945, 9.714], [1.56, 2.39, 9.713], [1.65, 7.634, 9.723], [-4.267, 8.196, 9.748], [-1.772, 8.152, 9.744], [-0.112, 5.243, 9.773], [1.52, 4.238, 11.128], [3.386, 2.019, 11.183], [-0.219, 7.133, 11.191], [-0.297, 2.043, 11.242], [-3.008, 6.679, 11.236], [-1.456, 3.837, 13.279], [-3.984, 7.957, 13.388], [0.702, 5.445, 13.406], [1.021, 2.702, 13.471], [-1.511, 6.487, 13.421], [-1.492, 8.881, 13.631], [3.118, 3.946, 13.59], [0.888, 7.978, 13.591], [0.124, 3.937, 15.646], [-2.254, 7.934, 15.902], [0.153, 9.275, 15.765], [2.391, 5.258, 15.669], [-2.167, 5.298, 15.63], [0.113, 1.328, 15.712], [0.066, 6.648, 15.75], [2.422, 2.605, 15.757], [3.119, 4.021, 17.939], [0.839, 7.976, 17.982], [-1.492, 6.616, 17.98], [0.848, 2.656, 17.994], [0.832, 5.324, 18.0], [-1.462, 9.298, 18.011], [-1.48, 3.974, 17.964], [-3.791, 7.998, 18.038]]}}, {"contact_face": "(001)", "contact_strains_percent": [1.9, -1.9], "area_angstrom2": 73.7, "formula": "C72Pd54Si81V15", "electron_barrier_eV": 0.91, "hole_barrier_eV": 2.22, "interface_energy_J_per_m2": 1.05, "rough_electron_barrier_at_the_opposite_face_eV": 1.73, "k_mesh": [6, 2, 1], "largest_force_eV_per_angstrom": 0.068, "relaxation_settled": true, "thickest_mixed_layer_angstrom": 0.0, "contact_atoms": 69, "contact_atoms_over_3.6_angstrom_from_the_semiconductors": 47, "structure_from_the_learned_potential": {"lattice_angstrom": [[4.614, 2.664, 0.0], [-9.227, 10.655, 0.0], [-4.343, 3.853, 35.808]], "species": ["V", "V", "V", "V", "Pd", "Pd", "Pd", "Pd", "Pd", "V", "Pd", "Pd", "Pd", "Pd", "Pd", "Pd", "Pd", "Pd", "Pd", "Pd", "Si", "Si", "Si", "Si", "Si", "Si", "Si", "Si", "Si", "C", "C", "C", "C", "C", "C", "C", "C", "C", "Si", "Si", "Si", "Si", "Si", "Si", "Si", "Si", "Si", "C", "C", "C", "C", "C", "C", "C", "C", "C", "Si", "Si", "Si", "Si", "Si", "Si", "Si", "Si", "Si", "C", "C", "C", "C", "C", "C", "C", "C", "C", "Si", "Si", "Si", "Si", "Si", "Si", "Si", "Si", "Si", "C", "C", "C", "C", "C", "C", "C", "C", "C", "Si", "Si", "Si", "Si", "Si", "Si", "Si", "Si", "Si", "C", "C", "C", "C", "C", "C", "C", "C", "C", "Si", "Si", "Si", "Si", "Si", "Si", "Si", "Si", "Si", "C", "C", "C", "C", "C", "C", "C", "C", "C", "Si", "Si", "Si", "Si", "Si", "Si", "Si", "Si", "Si", "C", "C", "C", "C", "C", "C", "C", "C", "C", "Si", "Si", "Si", "Si", "Si", "Si", "Si", "Si", "Si", "C", "C", "C", "C", "C", "C", "C", "C", "C", "Si", "Si", "Si", "Si", "Si", "Si", "Si", "Si", "Si", "Pd", "Pd", "Pd", "Pd", "Pd", "Pd", "Pd", "Pd", "Pd", "Pd", "Pd", "Pd", "Pd", "Pd", "V", "V", "V", "V", "V", "Pd", "Pd", "Pd", "Pd", "Pd", "Pd", "Pd", "Pd", "Pd", "Pd", "V", "Pd", "V", "Pd", "V", "Pd", "V", "Pd", "V", "Pd", "Pd", "Pd", "Pd", "Pd", "Pd", "Pd", "Pd", "Pd", "Pd", "Pd"], "cartesian_positions_angstrom": [[-6.227, 8.128, -14.634], [-5.302, 11.863, -14.637], [-2.488, 7.1, -14.629], [0.286, 2.292, -14.622], [-3.886, 9.475, -14.591], [-7.59, 10.543, -14.594], [-4.856, 5.704, -14.578], [2.517, 3.605, -14.575], [-1.082, 4.722, -14.569], [1.129, 5.994, -14.591], [-1.557, 2.831, -12.723], [-2.95, 5.24, -12.72], [4.332, 3.012, -12.706], [-4.458, 7.579, -12.71], [-3.333, 11.369, -12.675], [-5.666, 10.083, -12.679], [-2.132, 8.882, -12.618], [2.009, 1.71, -12.623], [-0.63, 6.558, -12.537], [0.747, 4.175, -12.545], [-1.513, 8.0, -10.443], [1.555, 2.685, -10.446], [0.012, 5.338, -10.44], [-3.072, 10.658, -10.421], [-6.149, 10.661, -10.422], [-0.002, 0.013, -10.392], [-4.607, 7.988, -10.392], [-1.544, 2.662, -10.382], [-3.084, 5.328, -10.379], [-1.537, 6.22, -9.78], [0.002, 3.555, -9.781], [-3.072, 8.884, -9.779], [-7.685, 11.548, -9.779], [-4.615, 11.549, -9.773], [-6.149, 8.879, -9.772], [1.536, 6.217, -9.753], [-4.613, 6.215, -9.752], [3.073, 3.558, -9.753], [0.002, 3.556, -7.874], [-1.535, 6.22, -7.873], [-3.072, 8.881, -7.874], [-7.688, 11.548, -7.874], [-6.151, 8.882, -7.871], [-4.614, 11.544, -7.871], [-4.615, 6.217, -7.862], [3.074, 3.553, -7.864], [1.537, 6.217, -7.861], [-1.537, 4.443, -7.256], [-7.69, 9.77, -7.258], [-4.612, 9.768, -7.257], [0.001, 1.779, -7.256], [-3.074, 7.106, -7.255], [-6.151, 12.432, -7.253], [-1.539, 9.77, -7.252], [1.536, 4.441, -7.25], [-0.001, 7.105, -7.248], [0.001, 1.779, -5.355], [-7.689, 9.77, -5.356], [-6.151, 12.432, -5.354], [-6.152, 7.106, -5.353], [-4.613, 9.769, -5.355], [-0.0, 7.105, -5.351], [-3.074, 7.106, -5.354], [1.538, 4.441, -5.352], [-1.536, 4.442, -5.354], [1.538, 0.89, -4.723], [-6.152, 8.882, -4.723], [-4.613, 11.545, -4.723], [-4.614, 6.218, -4.723], [-3.076, 8.881, -4.722], [-3.075, 3.553, -4.722], [-1.538, 6.217, -4.722], [3.076, 3.553, -4.723], [0.0, 3.553, -4.722], [1.538, 0.888, -2.832], [-6.152, 8.879, -2.832], [-4.614, 11.543, -2.832], [-4.614, 6.215, -2.832], [-3.076, 8.879, -2.832], [-3.076, 3.552, -2.832], [-1.538, 6.215, -2.832], [3.076, 3.552, -2.832], [0.0, 3.552, -2.832], [-6.152, 10.655, -2.209], [-4.614, 7.991, -2.209], [-3.076, 10.655, -2.209], [-3.076, 5.327, -2.209], [-1.538, 7.991, -2.209], [-1.538, 2.664, -2.209], [0.0, 5.327, -2.209], [0.0, 0.0, -2.209], [1.538, 2.664, -2.209], [-6.152, 10.655, -0.315], [-4.614, 7.991, -0.315], [-3.076, 10.655, -0.315], [-3.076, 5.327, -0.315], [-1.538, 7.991, -0.315], [-1.538, 2.664, -0.315], [0.0, 5.327, -0.315], [0.0, 0.0, -0.315], [1.538, 2.664, -0.315], [1.538, 0.888, 0.315], [-6.152, 8.879, 0.315], [-4.614, 11.543, 0.315], [-4.614, 6.215, 0.315], [-3.076, 8.879, 0.315], [-3.076, 3.552, 0.315], [-1.538, 6.215, 0.315], [3.076, 3.552, 0.315], [0.0, 3.552, 0.315], [1.538, 0.888, 2.203], [-6.152, 8.879, 2.203], [-4.614, 11.543, 2.203], [-4.614, 6.215, 2.203], [-3.076, 8.879, 2.203], [-3.076, 3.552, 2.203], [-1.538, 6.215, 2.203], [3.076, 3.552, 2.203], [0.0, 3.552, 2.203], [0.0, 1.776, 2.826], [-7.69, 9.767, 2.826], [-6.152, 12.431, 2.826], [-6.152, 7.103, 2.826], [-4.614, 9.767, 2.826], [0.0, 7.103, 2.826], [-3.076, 7.103, 2.826], [1.538, 4.44, 2.826], [-1.538, 4.44, 2.826], [-0.006, 1.773, 4.721], [-7.689, 9.771, 4.708], [-6.156, 12.428, 4.717], [-6.149, 7.097, 4.721], [-4.606, 9.762, 4.708], [0.001, 7.107, 4.721], [-3.079, 7.102, 4.719], [1.539, 4.439, 4.722], [-1.539, 4.441, 4.712], [1.53, 0.89, 5.366], [-6.149, 8.881, 5.332], [-4.61, 11.54, 5.33], [-4.612, 6.216, 5.383], [-3.074, 8.872, 5.367], [-3.072, 3.554, 5.364], [-1.539, 6.215, 5.341], [3.072, 3.543, 5.376], [-0.003, 3.551, 5.354], [-4.607, 11.533, 7.198], [-6.149, 8.884, 7.2], [-1.537, 6.22, 7.213], [-0.006, 3.554, 7.232], [-3.074, 3.558, 7.25], [1.52, 0.885, 7.255], [3.07, 3.525, 7.27], [-3.07, 8.866, 7.26], [-4.613, 6.221, 7.285], [-6.152, 10.66, 7.82], [-3.066, 10.652, 7.828], [0.0, 5.333, 7.849], [-1.54, 2.65, 7.865], [-4.612, 13.284, 7.885], [-3.061, 5.331, 7.891], [-4.627, 8.012, 7.89], [-1.532, 7.981, 7.891], [1.513, 2.661, 7.902], [-5.966, 10.802, 9.675], [-2.838, 10.749, 9.684], [-1.398, 2.616, 9.727], [-0.118, 5.509, 9.717], [-4.619, 12.913, 9.76], [-2.786, 5.513, 9.768], [-4.948, 8.191, 9.763], [-1.538, 7.636, 9.77], [1.227, 2.722, 9.777], [1.53, 4.563, 11.196], [-0.134, 1.366, 11.266], [-1.351, 4.324, 11.287], [-7.397, 9.844, 11.253], [-4.403, 10.007, 11.25], [-3.459, 7.278, 11.285], [-1.623, 9.421, 11.293], [0.301, 7.261, 11.303], [2.734, 1.852, 11.322], [-5.504, 8.532, 13.286], [-4.582, 12.239, 13.302], [-1.68, 7.393, 13.333], [0.95, 2.776, 13.337], [-2.777, 3.679, 13.456], [-4.112, 6.111, 13.6], [3.222, 3.997, 13.606], [-0.345, 5.098, 13.653], [-3.147, 9.852, 13.6], [-6.853, 10.955, 13.618], [-2.255, 5.61, 15.378], [0.051, 6.942, 15.462], [1.435, 4.52, 15.47], [-0.87, 3.2, 15.386], [-5.024, 10.391, 15.357], [-7.329, 9.057, 15.344], [-1.301, 9.337, 15.361], [-3.614, 8.015, 15.33], [0.525, 0.814, 15.324], [2.833, 2.153, 15.378], [-5.48, 8.53, 17.343], [-4.093, 6.176, 17.342], [-1.793, 7.485, 17.362], [-0.431, 5.062, 17.355], [0.972, 2.651, 17.363], [-6.875, 10.921, 17.316], [-4.541, 12.267, 17.338], [-3.156, 9.865, 17.318], [-2.708, 3.743, 17.369], [3.324, 3.99, 17.343], [-3.632, 8.016, 19.265], [-1.325, 9.343, 19.299], [0.05, 6.946, 19.274], [-2.254, 5.608, 19.271], [2.828, 2.132, 19.256], [0.531, 0.787, 19.29], [-7.316, 9.058, 19.285], [-5.015, 10.399, 19.238], [-0.861, 3.192, 19.277], [1.441, 4.535, 19.258]]}, "structure_relaxed_in_r2scan": {"lattice_angstrom": [[4.614, 2.664, 0.0], [-9.227, 10.655, 0.0], [-4.252, 3.91, 35.782]], "species": ["V", "V", "V", "V", "Pd", "Pd", "Pd", "Pd", "Pd", "V", "Pd", "Pd", "Pd", "Pd", "Pd", "Pd", "Pd", "Pd", "Pd", "Pd", "Si", "Si", "Si", "Si", "Si", "Si", "Si", "Si", "Si", "C", "C", "C", "C", "C", "C", "C", "C", "C", "Si", "Si", "Si", "Si", "Si", "Si", "Si", "Si", "Si", "C", "C", "C", "C", "C", "C", "C", "C", "C", "Si", "Si", "Si", "Si", "Si", "Si", "Si", "Si", "Si", "C", "C", "C", "C", "C", "C", "C", "C", "C", "Si", "Si", "Si", "Si", "Si", "Si", "Si", "Si", "Si", "C", "C", "C", "C", "C", "C", "C", "C", "C", "Si", "Si", "Si", "Si", "Si", "Si", "Si", "Si", "Si", "C", "C", "C", "C", "C", "C", "C", "C", "C", "Si", "Si", "Si", "Si", "Si", "Si", "Si", "Si", "Si", "C", "C", "C", "C", "C", "C", "C", "C", "C", "Si", "Si", "Si", "Si", "Si", "Si", "Si", "Si", "Si", "C", "C", "C", "C", "C", "C", "C", "C", "C", "Si", "Si", "Si", "Si", "Si", "Si", "Si", "Si", "Si", "C", "C", "C", "C", "C", "C", "C", "C", "C", "Si", "Si", "Si", "Si", "Si", "Si", "Si", "Si", "Si", "Pd", "Pd", "Pd", "Pd", "Pd", "Pd", "Pd", "Pd", "Pd", "Pd", "Pd", "Pd", "Pd", "Pd", "V", "V", "V", "V", "V", "Pd", "Pd", "Pd", "Pd", "Pd", "Pd", "Pd", "Pd", "Pd", "Pd", "V", "Pd", "V", "Pd", "V", "Pd", "V", "Pd", "V", "Pd", "Pd", "Pd", "Pd", "Pd", "Pd", "Pd", "Pd", "Pd", "Pd", "Pd"], "cartesian_positions_angstrom": [[-6.312, 8.089, -14.588], [-5.383, 11.818, -14.586], [-2.596, 7.04, -14.59], [0.18, 2.233, -14.586], [-3.966, 9.442, -14.578], [-7.667, 10.496, -14.579], [-4.962, 5.627, -14.565], [2.406, 3.552, -14.562], [-1.152, 4.69, -14.571], [1.047, 5.947, -14.537], [-1.627, 2.789, -12.75], [-3.03, 5.204, -12.745], [4.245, 2.95, -12.729], [-4.56, 7.541, -12.739], [-3.389, 11.294, -12.68], [-5.762, 10.077, -12.688], [-2.216, 8.799, -12.606], [1.894, 1.683, -12.612], [-0.696, 6.497, -12.524], [0.664, 4.154, -12.537], [-1.505, 8.007, -10.437], [1.567, 2.684, -10.438], [0.032, 5.345, -10.425], [-3.055, 10.671, -10.417], [-6.128, 10.664, -10.418], [0.013, 0.007, -10.413], [-4.601, 7.998, -10.416], [-1.531, 2.667, -10.4], [-3.07, 5.331, -10.398], [-1.526, 6.224, -9.774], [0.014, 3.557, -9.774], [-3.065, 8.892, -9.778], [-7.673, 11.545, -9.778], [-4.599, 11.556, -9.752], [-6.132, 8.885, -9.754], [1.555, 6.225, -9.74], [-4.598, 6.221, -9.756], [3.088, 3.563, -9.757], [0.017, 3.561, -7.874], [-1.521, 6.226, -7.874], [-3.062, 8.889, -7.878], [-7.674, 11.55, -7.878], [-6.136, 8.888, -7.869], [-4.598, 11.552, -7.869], [-4.601, 6.223, -7.871], [3.089, 3.559, -7.872], [1.553, 6.224, -7.862], [-1.522, 4.449, -7.246], [-7.675, 9.776, -7.244], [-4.599, 9.775, -7.243], [0.015, 1.784, -7.25], [-3.062, 7.112, -7.25], [-6.139, 12.438, -7.245], [-1.526, 9.774, -7.245], [1.551, 4.447, -7.241], [0.013, 7.112, -7.241], [0.008, 1.78, -5.355], [-7.682, 9.772, -5.352], [-6.145, 12.435, -5.353], [-6.145, 7.108, -5.353], [-4.605, 9.771, -5.352], [0.007, 7.108, -5.351], [-3.068, 7.109, -5.355], [1.546, 4.443, -5.351], [-1.528, 4.445, -5.352], [1.544, 0.892, -4.718], [-6.145, 8.883, -4.718], [-4.607, 11.547, -4.718], [-4.607, 6.22, -4.719], [-3.069, 8.882, -4.718], [-3.069, 3.556, -4.718], [-1.532, 6.219, -4.718], [3.083, 3.555, -4.718], [0.007, 3.555, -4.718], [1.538, 0.888, -2.832], [-6.152, 8.879, -2.832], [-4.614, 11.543, -2.832], [-4.614, 6.215, -2.832], [-3.076, 8.879, -2.832], [-3.076, 3.552, -2.832], [-1.538, 6.215, -2.832], [3.076, 3.552, -2.832], [0.0, 3.552, -2.832], [-6.152, 10.655, -2.209], [-4.614, 7.991, -2.209], [-3.076, 10.655, -2.209], [-3.076, 5.327, -2.209], [-1.538, 7.991, -2.209], [-1.538, 2.664, -2.209], [0.0, 5.327, -2.209], [0.0, 0.0, -2.209], [1.538, 2.664, -2.209], [-6.152, 10.655, -0.315], [-4.614, 7.991, -0.315], [-3.076, 10.655, -0.315], [-3.076, 5.327, -0.315], [-1.538, 7.991, -0.315], [-1.538, 2.664, -0.315], [0.0, 5.327, -0.315], [0.0, 0.0, -0.315], [1.538, 2.664, -0.315], [1.538, 0.888, 0.315], [-6.152, 8.879, 0.315], [-4.614, 11.543, 0.315], [-4.614, 6.215, 0.315], [-3.076, 8.879, 0.315], [-3.076, 3.552, 0.315], [-1.538, 6.215, 0.315], [3.076, 3.552, 0.315], [0.0, 3.552, 0.315], [1.538, 0.888, 2.203], [-6.152, 8.879, 2.203], [-4.614, 11.543, 2.203], [-4.614, 6.215, 2.203], [-3.076, 8.879, 2.203], [-3.076, 3.552, 2.203], [-1.538, 6.215, 2.203], [3.076, 3.552, 2.203], [0.0, 3.552, 2.203], [0.0, 1.776, 2.826], [-7.69, 9.767, 2.826], [-6.152, 12.431, 2.826], [-6.152, 7.103, 2.826], [-4.614, 9.767, 2.826], [0.0, 7.103, 2.826], [-3.076, 7.103, 2.826], [1.538, 4.44, 2.826], [-1.538, 4.44, 2.826], [-0.004, 1.773, 4.721], [-7.688, 9.769, 4.71], [-6.156, 12.428, 4.72], [-6.148, 7.097, 4.721], [-4.604, 9.762, 4.71], [0.004, 7.109, 4.722], [-3.078, 7.104, 4.72], [1.54, 4.441, 4.723], [-1.539, 4.441, 4.713], [1.53, 0.887, 5.365], [-6.147, 8.881, 5.325], [-4.609, 11.54, 5.333], [-4.61, 6.217, 5.379], [-3.071, 8.874, 5.368], [-3.071, 3.556, 5.361], [-1.537, 6.216, 5.337], [3.074, 3.545, 5.374], [-0.002, 3.552, 5.348], [-4.604, 11.528, 7.204], [-6.144, 8.882, 7.19], [-1.533, 6.222, 7.209], [-0.003, 3.557, 7.225], [-3.074, 3.562, 7.252], [1.524, 0.885, 7.258], [3.069, 3.53, 7.27], [-3.063, 8.871, 7.267], [-4.608, 6.222, 7.287], [-6.15, 10.658, 7.822], [-3.056, 10.659, 7.835], [0.001, 5.333, 7.841], [-1.536, 2.658, 7.866], [-4.614, 13.279, 7.887], [-3.055, 5.336, 7.892], [-4.623, 8.015, 7.881], [-1.526, 7.978, 7.89], [1.51, 2.664, 7.896], [-6.03, 10.647, 9.685], [-2.822, 10.781, 9.694], [-1.422, 2.638, 9.726], [-0.114, 5.47, 9.708], [-4.638, 12.97, 9.754], [-2.793, 5.516, 9.772], [-4.956, 8.224, 9.742], [-1.525, 7.616, 9.76], [1.266, 2.722, 9.771], [1.536, 4.544, 11.213], [-0.141, 1.421, 11.247], [-1.367, 4.336, 11.297], [-7.512, 9.855, 11.3], [-4.39, 10.017, 11.256], [-3.455, 7.314, 11.265], [-1.579, 9.419, 11.282], [0.28, 7.246, 11.292], [2.792, 1.799, 11.257], [-5.518, 8.537, 13.261], [-4.637, 12.24, 13.323], [-1.711, 7.376, 13.31], [0.931, 2.768, 13.322], [-2.77, 3.692, 13.437], [-4.101, 6.112, 13.546], [3.224, 4.01, 13.583], [-0.345, 5.097, 13.676], [-3.154, 9.842, 13.571], [-6.863, 10.956, 13.617], [-2.26, 5.613, 15.368], [0.043, 6.955, 15.42], [1.436, 4.523, 15.442], [-0.875, 3.203, 15.378], [-5.031, 10.376, 15.344], [-7.346, 9.057, 15.316], [-1.31, 9.336, 15.314], [-3.623, 8.007, 15.302], [0.508, 0.816, 15.305], [2.814, 2.152, 15.364], [-5.496, 8.525, 17.332], [-4.108, 6.177, 17.334], [-1.797, 7.5, 17.349], [-0.432, 5.075, 17.348], [0.972, 2.651, 17.365], [-6.9, 10.922, 17.31], [-4.55, 12.261, 17.334], [-3.144, 9.858, 17.306], [-2.72, 3.747, 17.375], [3.326, 3.994, 17.343], [-3.636, 8.016, 19.248], [-1.331, 9.35, 19.305], [0.042, 6.955, 19.281], [-2.26, 5.612, 19.262], [2.822, 2.135, 19.248], [0.524, 0.789, 19.304], [-7.324, 9.058, 19.284], [-5.024, 10.402, 19.209], [-0.86, 3.197, 19.272], [1.436, 4.549, 19.25]]}}, {"contact_face": "(001)", "contact_strains_percent": [-1.9, -5.6], "area_angstrom2": 41.0, "formula": "C40Pd31Si46V9", "electron_barrier_eV": 1.0, "hole_barrier_eV": 2.14, "interface_energy_J_per_m2": 0.76, "rough_electron_barrier_at_the_opposite_face_eV": 1.68, "k_mesh": [6, 4, 1], "largest_force_eV_per_angstrom": 0.067, "relaxation_settled": true, "thickest_mixed_layer_angstrom": 0.3, "contact_atoms": 40, "contact_atoms_over_3.6_angstrom_from_the_semiconductors": 24, "structure_from_the_learned_potential": {"lattice_angstrom": [[4.614, 2.664, 0.0], [-6.152, 5.327, 0.0], [4.409, -0.791, 36.439]], "species": ["V", "V", "V", "Pd", "Pd", "Pd", "Si", "Pd", "Pd", "Pd", "Pd", "Pd", "Si", "Si", "Si", "Si", "Si", "C", "C", "C", "C", "C", "Si", "Si", "Si", "Si", "Si", "C", "C", "C", "C", "C", "Si", "Si", "Si", "Si", "Si", "C", "C", "C", "C", "C", "Si", "Si", "Si", "Si", "Si", "C", "C", "C", "C", "C", "Si", "Si", "Si", "Si", "Si", "C", "C", "C", "C", "C", "Si", "Si", "Si", "Si", "Si", "C", "C", "C", "C", "C", "Si", "Si", "Si", "Si", "Si", "C", "C", "C", "C", "C", "Si", "Si", "Si", "Si", "Si", "C", "C", "C", "C", "C", "Si", "Si", "Si", "Si", "Si", "Pd", "Pd", "Pd", "Pd", "Pd", "Pd", "Pd", "Pd", "V", "V", "V", "Pd", "Pd", "Pd", "Pd", "Pd", "Pd", "Pd", "Pd", "Pd", "V", "V", "V", "Pd", "Pd", "Pd", "Pd", "Pd", "Pd"], "cartesian_positions_angstrom": [[-4.72, 5.952, -14.963], [-1.306, 4.902, -15.002], [2.337, 4.044, -14.939], [-3.614, 3.608, -14.807], [-2.399, 7.199, -14.777], [-0.001, 2.72, -14.71], [-0.598, 6.79, -13.0], [-2.973, 5.388, -12.802], [1.97, 2.538, -12.76], [-2.012, 2.828, -12.739], [-0.123, 0.843, -12.633], [0.047, 4.579, -12.666], [-3.071, 5.332, -10.421], [-1.542, 2.649, -10.418], [1.547, 2.667, -10.416], [-0.002, 5.321, -10.393], [0.005, 0.033, -10.386], [-1.533, 6.233, -9.785], [-0.003, 3.538, -9.772], [-3.08, 3.553, -9.775], [-4.603, 6.221, -9.757], [3.072, 3.554, -9.743], [-1.538, 6.222, -7.879], [-3.077, 3.554, -7.876], [0.0, 3.55, -7.871], [-4.61, 6.218, -7.865], [3.075, 3.553, -7.855], [-1.538, 4.444, -7.261], [-4.614, 4.441, -7.253], [1.535, 4.442, -7.251], [0.001, 1.778, -7.248], [-3.074, 7.104, -7.248], [0.001, 1.778, -5.351], [-4.614, 4.44, -5.355], [-3.075, 7.104, -5.352], [1.536, 4.443, -5.353], [-1.538, 4.443, -5.357], [1.538, 0.888, -4.721], [-3.076, 3.554, -4.723], [-1.538, 6.217, -4.722], [3.075, 3.554, -4.722], [-0.001, 3.554, -4.722], [1.538, 0.888, -2.832], [-3.076, 3.552, -2.832], [-1.538, 6.215, -2.832], [3.076, 3.552, -2.832], [0.0, 3.552, -2.832], [-3.076, 5.327, -2.209], [-1.538, 2.664, -2.209], [0.0, 5.327, -2.209], [0.0, 0.0, -2.209], [1.538, 2.664, -2.209], [-3.076, 5.327, -0.315], [-1.538, 2.664, -0.315], [0.0, 5.327, -0.315], [0.0, 0.0, -0.315], [1.538, 2.664, -0.315], [1.538, 0.888, 0.315], [-3.076, 3.552, 0.315], [-1.538, 6.215, 0.315], [3.076, 3.552, 0.315], [0.0, 3.552, 0.315], [1.538, 0.888, 2.203], [-3.076, 3.552, 2.203], [-1.538, 6.215, 2.203], [3.076, 3.552, 2.203], [0.0, 3.552, 2.203], [0.0, 1.776, 2.826], [-4.614, 4.44, 2.826], [-3.076, 7.103, 2.826], [1.538, 4.44, 2.826], [-1.538, 4.44, 2.826], [-0.002, 1.771, 4.718], [-4.611, 4.441, 4.717], [-3.08, 7.105, 4.722], [1.543, 4.438, 4.717], [-1.538, 4.439, 4.707], [1.533, 0.888, 5.37], [-3.071, 3.552, 5.357], [-1.537, 6.214, 5.341], [3.077, 3.551, 5.379], [-0.0, 3.55, 5.332], [-0.001, 3.548, 7.201], [-1.537, 6.21, 7.215], [-3.067, 3.55, 7.242], [1.526, 0.89, 7.264], [3.072, 3.549, 7.278], [0.006, 5.324, 7.828], [-3.077, 5.326, 7.854], [-1.53, 2.673, 7.883], [1.522, 2.67, 7.883], [-1.54, 7.969, 7.89], [0.072, 5.16, 9.697], [-2.964, 5.497, 9.717], [1.199, 2.85, 9.752], [-1.608, 7.633, 9.756], [-1.245, 2.835, 9.76], [-4.432, 4.388, 11.175], [1.801, 4.63, 11.272], [2.667, 1.877, 11.286], [-0.063, 1.364, 11.301], [-1.502, 4.651, 11.342], [-1.656, 7.236, 13.31], [0.883, 2.921, 13.332], [-2.805, 3.683, 13.472], [-4.032, 5.929, 13.617], [-1.435, 1.507, 13.632], [-0.387, 5.068, 13.71], [-0.924, 3.275, 15.5], [2.69, 2.405, 15.46], [-4.535, 4.169, 15.56], [1.38, 4.603, 15.574], [0.383, 1.075, 15.464], [-2.221, 5.499, 15.492], [-0.442, 5.053, 17.542], [-1.408, 1.491, 17.533], [-3.995, 5.965, 17.539], [-1.701, 7.276, 17.545], [-2.713, 3.731, 17.548], [0.868, 2.824, 17.547], [-2.194, 5.517, 19.59], [1.386, 4.618, 19.524], [0.345, 1.033, 19.584], [-4.494, 4.173, 19.556], [-0.919, 3.278, 19.54], [2.644, 2.387, 19.569]]}, "structure_relaxed_in_r2scan": {"lattice_angstrom": [[4.614, 2.664, 0.0], [-6.152, 5.327, 0.0], [4.368, -0.72, 36.415]], "species": ["V", "V", "V", "Pd", "Pd", "Pd", "Si", "Pd", "Pd", "Pd", "Pd", "Pd", "Si", "Si", "Si", "Si", "Si", "C", "C", "C", "C", "C", "Si", "Si", "Si", "Si", "Si", "C", "C", "C", "C", "C", "Si", "Si", "Si", "Si", "Si", "C", "C", "C", "C", "C", "Si", "Si", "Si", "Si", "Si", "C", "C", "C", "C", "C", "Si", "Si", "Si", "Si", "Si", "C", "C", "C", "C", "C", "Si", "Si", "Si", "Si", "Si", "C", "C", "C", "C", "C", "Si", "Si", "Si", "Si", "Si", "C", "C", "C", "C", "C", "Si", "Si", "Si", "Si", "Si", "C", "C", "C", "C", "C", "Si", "Si", "Si", "Si", "Si", "Pd", "Pd", "Pd", "Pd", "Pd", "Pd", "Pd", "Pd", "V", "V", "V", "Pd", "Pd", "Pd", "Pd", "Pd", "Pd", "Pd", "Pd", "Pd", "V", "V", "V", "Pd", "Pd", "Pd", "Pd", "Pd", "Pd"], "cartesian_positions_angstrom": [[-4.698, 5.881, -14.965], [-1.309, 4.797, -14.951], [2.369, 3.993, -14.874], [-3.632, 3.53, -14.796], [-2.378, 7.144, -14.766], [0.055, 2.657, -14.688], [-0.624, 6.697, -12.993], [-3.01, 5.332, -12.82], [2.008, 2.454, -12.752], [-1.94, 2.847, -12.761], [-0.103, 0.785, -12.66], [0.154, 4.533, -12.657], [-3.079, 5.332, -10.434], [-1.541, 2.642, -10.436], [1.547, 2.668, -10.431], [0.004, 5.313, -10.405], [-0.002, 0.033, -10.393], [-1.536, 6.228, -9.794], [-0.005, 3.531, -9.772], [-3.081, 3.556, -9.776], [-4.607, 6.221, -9.754], [3.067, 3.554, -9.733], [-1.54, 6.22, -7.888], [-3.078, 3.552, -7.882], [-0.001, 3.544, -7.876], [-4.612, 6.22, -7.87], [3.073, 3.554, -7.859], [-1.538, 4.442, -7.257], [-4.616, 4.441, -7.25], [1.532, 4.44, -7.245], [0.0, 1.776, -7.236], [-3.074, 7.103, -7.241], [-0.001, 1.776, -5.35], [-4.615, 4.44, -5.355], [-3.073, 7.1, -5.352], [1.536, 4.44, -5.354], [-1.538, 4.437, -5.358], [1.537, 0.889, -4.718], [-3.077, 3.551, -4.72], [-1.536, 6.212, -4.719], [3.074, 3.55, -4.717], [-0.0, 3.552, -4.717], [1.538, 0.888, -2.832], [-3.076, 3.552, -2.832], [-1.538, 6.215, -2.832], [3.076, 3.552, -2.832], [0.0, 3.552, -2.832], [-3.076, 5.327, -2.209], [-1.538, 2.664, -2.209], [0.0, 5.327, -2.209], [0.0, 0.0, -2.209], [1.538, 2.664, -2.209], [-3.076, 5.327, -0.315], [-1.538, 2.664, -0.315], [0.0, 5.327, -0.315], [0.0, 0.0, -0.315], [1.538, 2.664, -0.315], [1.538, 0.888, 0.315], [-3.076, 3.552, 0.315], [-1.538, 6.215, 0.315], [3.076, 3.552, 0.315], [0.0, 3.552, 0.315], [1.538, 0.888, 2.203], [-3.076, 3.552, 2.203], [-1.538, 6.215, 2.203], [3.076, 3.552, 2.203], [0.0, 3.552, 2.203], [0.0, 1.776, 2.826], [-4.614, 4.44, 2.826], [-3.076, 7.103, 2.826], [1.538, 4.44, 2.826], [-1.538, 4.44, 2.826], [0.0, 1.769, 4.722], [-4.612, 4.442, 4.72], [-3.084, 7.106, 4.722], [1.543, 4.44, 4.72], [-1.536, 4.44, 4.708], [1.536, 0.886, 5.376], [-3.069, 3.555, 5.355], [-1.542, 6.217, 5.329], [3.076, 3.55, 5.375], [0.0, 3.55, 5.331], [0.002, 3.55, 7.201], [-1.539, 6.216, 7.198], [-3.067, 3.556, 7.246], [1.533, 0.886, 7.28], [3.075, 3.544, 7.277], [-0.001, 5.327, 7.808], [-3.062, 5.329, 7.874], [-1.528, 2.67, 7.872], [1.52, 2.673, 7.885], [-1.537, 7.968, 7.886], [-0.051, 5.335, 9.676], [-2.839, 5.505, 9.751], [1.183, 2.841, 9.744], [-1.55, 7.577, 9.746], [-1.283, 2.743, 9.746], [-4.357, 4.482, 11.231], [1.67, 4.624, 11.217], [2.678, 1.947, 11.296], [-0.058, 1.344, 11.284], [-1.387, 4.484, 11.361], [-1.673, 7.175, 13.286], [0.776, 2.925, 13.292], [-2.782, 3.7, 13.446], [-4.062, 5.954, 13.583], [-1.484, 1.464, 13.567], [-0.382, 5.08, 13.752], [-0.949, 3.271, 15.498], [2.643, 2.395, 15.419], [-4.544, 4.184, 15.518], [1.367, 4.603, 15.528], [0.335, 1.062, 15.415], [-2.238, 5.506, 15.482], [-0.438, 5.076, 17.533], [-1.445, 1.459, 17.526], [-4.031, 5.974, 17.532], [-1.724, 7.273, 17.533], [-2.726, 3.736, 17.543], [0.83, 2.823, 17.529], [-2.198, 5.535, 19.589], [1.364, 4.614, 19.548], [0.3, 1.022, 19.601], [-4.495, 4.188, 19.581], [-0.947, 3.279, 19.517], [2.601, 2.372, 19.597]]}}], "notes_on_the_results": {"notes": ["in 1 of its 3 cells the two crystals have mixed, so the interface isn't abrupt: the barrier there is that of the mixed layer found, and not of the contact's own crystal and face, and the interface energy includes the heat of that reaction, as far as this thin cell and short search let it go", "the search could add or remove atoms at the chemical potentials given, as if from a reservoir, and the interface energy includes what that gained; had the two crystals been their only source, with pure elements left over, the same cells would give 1.43 J/m², or less if those elements reacted in turn"]}, "run_times": ["structure search with the learned potential PET-MAD, 3 runs (126 to 222 atoms): 701 to 963 s each on 16 vCPUs (AMD EPYC).", "r²SCAN relaxation in our DFT code, 3 runs (126 to 222 atoms): 169 to 585 s each on 16 vCPUs (AMD EPYC).", "r²SCAN single point in our DFT code (147 atoms): 750 s on 16 vCPUs (AMD EPYC).", "r²SCAN single point in our DFT code, 2 runs (126 to 222 atoms): 225 to 424 s each on 16 vCPUs (AMD EPYC)."]}